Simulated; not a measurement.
{"property": "formation energy and charge levels of a defect in a 2D semiconductor or insulator", "host": "monolayer GeSe (puckered)", "formula": "GeSe", "defect": "an adatom of Sb", "symbol": "Sb_ad", "series": ["Adatoms on monolayer GeSe, with what is put in changing", "Monolayers with Sb as an adatom, with the host changing"], "method": "Plane-wave PAW DFT in our DFT code, on a free-standing monolayer that repeats only in its plane, with no symmetry and no vibrations. r²SCAN+rVV10 made 112 rough relaxations in a cell of 48 sites at one k-point, from different sites, remade bonds, random moves and net spins, and from the lowest neutral shapes among 120 relaxations in a learned potential. The search had no starts from the learned potential PET-MAD. In 3,051 other cases its starts gave a neutral form over 0.1 eV (4% of a typical gap) below the other first starts' in 1.0%, and such a form of another defect in 2.4%. That test covered only neutral states. r²SCAN+rVV10 relaxed the lowest few at each charge in the main cell of 100 sites at Γ, and HSE06, which has no dispersion here, relaxed the lowest few of those, and each charge's shape at the next. r²SCAN+rVV10 also tried HSE06's lowest. rev-vdW-DF2 relaxed only r²SCAN+rVV10's lowest, or failing that HSE06's. Each of these three functionals has its own lattice, which is held. Forces were brought under 0.025 eV/Å. The charges from −2 to +2 were tried. The screened hybrid is a single point on HSE06's structure. It is r²SCAN with a share of exact exchange that follows the sheet's calculated screening, from 8% at short range to 100% at long range. Spin–orbit coupling is only in the values that name it, which are single points with any moment along the normal. Each listed charge's lowest state in the main cell was tested by our DFT code's search for lower electronic states. A charged cell is corrected to a lone defect by our own form of the dielectric-slab correction (after Komsa and others, Phys. Rev. X 4, 031044), with r²SCAN+rVV10's static polarisabilities and the far atoms' potentials.", "lab_check_and_known_error": "This kind missed its lab check for levels, sites and ionisation energies, and passed it for the type of doping. The levels were measured by tunnelling in Mo and W dichalcogenides on substrates, while these sheets are free, and are themselves uncertain by 0.1 to 0.35 eV. With spin–orbit shifts added, HSE06's one-electron levels missed 21 measured depths by 0.30 eV on average (14% of the gap, against a mark of 10%), mostly by being shallower, and ordered 87% of clearly different pairs rightly. Its charge transition levels missed 12 by 0.29 eV (15%), the screened hybrid's by 0.27 (14%), and both ordered only 55% rightly. HSE06 had the measured type of doping in 24 of 26 cases, and the site, shape or spin in 10 of 14, some of them measured on thicker crystals, and two hosts' ionisation energies missed by 3% on average. Before doubtful measurements were set aside those were 25 of 29, 10 of 15 and, for three hosts, 6%. No formation energy was checked against a measurement. In r²SCAN+rVV10, and mostly in Mo and W dichalcogenides, a cell about twice as large moved formation energies and levels by 0.02 eV on average (under 1% of the mean energy or gap), though a shallow carrier's can move by 0.2. In that functional VASP repeated 49 formation energies to 0.02 eV on average (0.7% of their mean size), and 99 levels to under 0.01 eV (0.3% of the gap). In 59 cases from across this kind, a search with three times the starts found an HSE06 state that was over 0.1 eV lower (4% of a typical gap) at 10 of 195 charges, by up to 0.85 eV, though at none in a Mo or W dichalcogenide.", "definitions": "A defect counts as named while its guests stay near their sites and no other atom leaves its own by most of a bond. Other defects of the same atoms, such as swaps, weren't searched in full. Charge transition levels are thermodynamic, between the lowest shapes and spins found at each charge, and include the weakly screened energy of charging a sheet in vacuum. Of the band gaps, only the screened hybrid's and G₀W₀'s have that energy too, so a level just beyond another method's edge (a negative depth) can be inside a free sheet's gap. The screened hybrid's depths can be a few tenths of an eV too large, as its gap is mostly wider than G₀W₀'s and lacks spin–orbit coupling. A substrate or a dielectric would narrow the gap, and make donors and acceptors shallower. A carrier spreads over the cell if its mean weight on the outer half of the atoms is over 60% of that on all. A charge that is only such a carrier isn't counted, and a method that doesn't hold a charge has no value for its levels. A defect that is positive at mid-gap acts as a donor, and one that is negative as an acceptor, while a neutral one may still be a deep trap. There two charges are given where a level lies within 0.1 eV, and a neutral defect's spread carrier counts as given up. The screening length is 2π times the in-plane polarisability. One-electron levels are Kohn–Sham eigenvalues above that method's valence band, aligned by the far atoms with no charge correction. They're among the ten bands on either side of the last filled one, less those that spread over the cell. Without spin or spin–orbit coupling each holds two electrons. HSE06's solid reservoirs have r²SCAN+rVV10's cells, which are scaled to its own minimum unless they hold layers, chains or molecules. In a limit that is rich in one of the host's elements, the monolayer sets the other's, and no further compound is considered. A method in which the monolayer is unstable against its elements has no such limits. Heights count from the bent sheet, and nearest atoms are in Å from the defect's middle, with z along the normal. Moments are Hirshfeld's. A small v is a vacancy.", "notes": ["Sb_ad(+2) ended with another shape in rev-vdW-DF2 than it started with.", "Sb_ad(-1) bends or strains the whole cell, so its energy depends on the cell's size.", "Sb_ad(-1) ended with another shape in rev-vdW-DF2 than it started with.", "Sb_ad(-2) bends or strains the whole cell, so its energy depends on the cell's size.", "Sb_ad(-2) fits the model of its charge poorly, so its correction is less sure.", "In the screened hybrid the charge -2 isn't listed as stable, since it's the lowest only at Fermi levels where the perfect sheet itself traps carriers, or within 0.05 eV of those."], "host_values": {"lattice_constants_Å": {"HSE06": [3.798, 4.605], "r²SCAN+rVV10": [3.765, 4.633], "rev-vdW-DF2": [3.96, 4.285]}, "bonds_in_HSE06_Å": {"Ge–Se": [2.52, 2.57]}, "band_gap_eV": {"HSE06": 1.91, "screened hybrid": 2.65, "r²SCAN+rVV10": 1.61, "rev-vdW-DF2": 1.19, "r²SCAN+rVV10 with spin–orbit coupling": 1.57, "G₀W₀ from r²SCAN, on HSE06's structure": 2.65}, "valence_band_from_the_vacuum_eV": {"HSE06": -5.12, "screened hybrid": -5.51, "r²SCAN+rVV10": -4.99, "rev-vdW-DF2": -4.71, "r²SCAN+rVV10 with spin–orbit coupling": -4.97}, "static_screening_length_in_r²SCAN+rVV10_Å": 46.0, "carriers_trapped_by_the_perfect_sheet": {"about": "In the same cells and methods, the sheet with no defect was searched for a pair of holes or of electrons that traps itself, from joined atoms and broken bonds, and in HSE06 for a single carrier, from a few distortions. A positive depth means that they are lower trapped than in the band, and a negative one that the state is metastable. No barrier to trapping was calculated, and none of this was checked against a measurement.", "states": [{"carriers": "an electron", "structure_in_HSE06": "No bond is made or broken. The largest moment is 0.23 μB, on Ge.", "transition": "(0/-1)", "below_the_conduction_band_eV": {"HSE06": -0.34, "screened hybrid": 0.04}}, {"carriers": "two electrons", "structure_in_HSE06": "Of the host's atoms, these have drawn together: Ge–Ge from 3.94 to 2.61 Å, Ge–Se from 3.45 to 2.61 Å and Ge–Se from 3.45 to 2.74 Å. Of the host's atoms, these have drawn apart: Ge–Se from 2.57 to 3.12 Å, Ge–Se from 2.57 to 3.16 Å and Ge–Se from 2.57 to 3.47 Å. The sheet bends by 0.3 Å across the cell.", "transition": "(0/-2)", "below_the_conduction_band_eV": {"HSE06": -0.17, "screened hybrid": 0.22, "r²SCAN+rVV10": -0.33}}]}, "formation_energy_eV_per_formula_unit": {"HSE06": -0.36, "r²SCAN+rVV10": -0.17, "rev-vdW-DF2": -0.29}}, "formation_energy_when_neutral_eV": {"from solid Sb (R-3m)": {"HSE06": 1.73, "r²SCAN+rVV10": 1.81, "rev-vdW-DF2": 1.82}}, "energy_released_as_the_free_neutral_atom_joins_the_sheet_eV": {"HSE06": 0.77, "r²SCAN+rVV10": 0.99, "rev-vdW-DF2": 1.11}, "charge_with_the_Fermi_level_at_mid_gap": {"HSE06": "0 or -1", "screened hybrid": "0 or -1", "r²SCAN+rVV10": "0 or -1", "rev-vdW-DF2": "0 or -1"}, "charges_stable_within_the_gap": {"HSE06": [1, 0, -1], "screened hybrid": [1, 0, -1]}, "charge_transition_levels": [{"transition": "(+2/+1)", "from_the_vacuum_eV": {"HSE06": -5.62, "screened hybrid": -5.64, "r²SCAN+rVV10": -5.64, "rev-vdW-DF2": -5.44, "r²SCAN+rVV10 with spin–orbit coupling": -5.65}, "above_the_valence_band_eV": {"HSE06": -0.51, "screened hybrid": -0.13, "r²SCAN+rVV10": -0.65, "rev-vdW-DF2": -0.72, "r²SCAN+rVV10 with spin–orbit coupling": -0.68}, "below_the_conduction_band_eV": {"HSE06": 2.42, "screened hybrid": 2.78, "r²SCAN+rVV10": 2.26, "rev-vdW-DF2": 1.91, "r²SCAN+rVV10 with spin–orbit coupling": 2.24}}, {"transition": "(+1/0)", "from_the_vacuum_eV": {"HSE06": -4.35, "screened hybrid": -4.46, "r²SCAN+rVV10": -4.46, "rev-vdW-DF2": -4.49, "r²SCAN+rVV10 with spin–orbit coupling": -4.46}, "above_the_valence_band_eV": {"HSE06": 0.77, "screened hybrid": 1.05, "r²SCAN+rVV10": 0.53, "rev-vdW-DF2": 0.22, "r²SCAN+rVV10 with spin–orbit coupling": 0.51}, "below_the_conduction_band_eV": {"HSE06": 1.14, "screened hybrid": 1.6, "r²SCAN+rVV10": 1.08, "rev-vdW-DF2": 0.96, "r²SCAN+rVV10 with spin–orbit coupling": 1.05}}, {"transition": "(0/-1)", "from_the_vacuum_eV": {"HSE06": -4.22, "screened hybrid": -4.19, "r²SCAN+rVV10": -4.18, "rev-vdW-DF2": -4.09, "r²SCAN+rVV10 with spin–orbit coupling": -4.17}, "above_the_valence_band_eV": {"HSE06": 0.89, "screened hybrid": 1.33, "r²SCAN+rVV10": 0.81, "rev-vdW-DF2": 0.62, "r²SCAN+rVV10 with spin–orbit coupling": 0.8}, "below_the_conduction_band_eV": {"HSE06": 1.01, "screened hybrid": 1.33, "r²SCAN+rVV10": 0.79, "rev-vdW-DF2": 0.57, "r²SCAN+rVV10 with spin–orbit coupling": 0.77}}, {"transition": "(-1/-2)", "from_the_vacuum_eV": {"HSE06": -2.85, "screened hybrid": -2.99, "r²SCAN+rVV10": -2.94, "rev-vdW-DF2": -2.72, "r²SCAN+rVV10 with spin–orbit coupling": -2.95}, "above_the_valence_band_eV": {"HSE06": 2.27, "screened hybrid": 2.53, "r²SCAN+rVV10": 2.05, "rev-vdW-DF2": 2.0, "r²SCAN+rVV10 with spin–orbit coupling": 2.02}, "below_the_conduction_band_eV": {"HSE06": -0.36, "screened hybrid": 0.13, "r²SCAN+rVV10": -0.44, "rev-vdW-DF2": -0.81, "r²SCAN+rVV10 with spin–orbit coupling": -0.46}, "notes_on_the_results": {"caution": ["In HSE06 and the screened hybrid the perfect sheet's own level for trapped electrons is deeper than this one or within 0.2 eV of it, so in this step the defect holds them little better, if at all."]}}], "agreement_of_the_methods": "HSE06, r²SCAN+rVV10 and rev-vdW-DF2 agree on the sign of the formation energy from the elements, and span 0.09 eV, or 5% of the largest. HSE06, screened hybrid, r²SCAN+rVV10 and rev-vdW-DF2 agree on its charge at mid-gap, though a level lies close to there. From the vacuum, the 4 functionals' (+2/+1) levels span 0.20 eV, or 10% of HSE06's gap. From the vacuum, the 4 functionals' (+1/0) levels span 0.14 eV, or 7% of HSE06's gap. From the vacuum, the 4 functionals' (0/-1) levels span 0.13 eV, or 7% of HSE06's gap. From the vacuum, the 4 functionals' (-1/-2) levels span 0.27 eV, or 14% of HSE06's gap.", "states": [{"charge": 2, "method": "HSE06", "net_spin_μB": 1, "structure": "One Sb lies 1.53 Å beyond the sheet's outer plane of atoms, bridging two atoms, with 1 Se at 2.57 Å and 1 Ge at 2.66 Å. The sheet bends by 0.2 Å across the cell.", "largest_moments_μB": ["Sb 0.58", "Se 0.09", "Ge 0.09"], "Bader_charges_e": ["Sb +0.49"], "one_electron_levels_in_the_gap_eV": {"HSE06": ["1.48: up, empty, 48% on Ge, 35% on Se, 17% on Sb", "1.73: up, empty, 41% on Ge, 39% on Se, 21% on Sb", "0.74: down, empty, 44% on Sb, 28% on Ge, 28% on Se", "1.57: down, empty, 49% on Ge, 35% on Se, 16% on Sb", "1.79: down, empty, 51% on Ge, 39% on Se, 10% on Sb"], "r²SCAN+rVV10 with spin–orbit coupling": ["0.38: empty", "1.05: empty", "1.14: empty", "1.28: empty", "1.35: empty"]}, "charge_correction_eV": 2.41, "nearest_atoms": ["Sb 0.00 0.00 -2.69", "Se -0.59 1.75 -0.90", "Ge 1.05 -1.66 -0.89", "Ge -2.50 -1.47 -1.22", "Se -0.73 -3.30 -0.95", "Se 3.12 1.59 -1.11"]}, {"charge": 1, "method": "HSE06", "net_spin_μB": 0, "structure": "One Sb lies 1.42 Å beyond the sheet's outer plane of atoms, with 1 Se at 2.58 Å and 2 Ge at 2.62 and 2.96 Å. The sheet bends by 0.2 Å across the cell.", "Bader_charges_e": ["Sb +0.28"], "one_electron_levels_in_the_gap_eV": {"HSE06": ["1.59: empty, 46% on Ge, 36% on Se, 18% on Sb", "1.80: empty, 55% on Ge, 38% on Se, 7% on Sb"], "r²SCAN+rVV10 with spin–orbit coupling": ["0.01 (×2): filled", "1.21 (×2): empty", "1.42 (×2): empty"]}, "charge_correction_eV": 0.63, "nearest_atoms": ["Sb 0.00 0.00 -2.78", "Se -0.47 1.81 -1.00", "Ge 1.10 -1.66 -1.07", "Ge -2.36 -1.47 -1.78", "Se -0.64 -3.35 -1.28"]}, {"charge": 0, "method": "HSE06", "net_spin_μB": 1, "structure": "One Sb lies 1.47 Å beyond the sheet's outer plane of atoms, with 1 Se at 2.57 Å and 2 Ge at 2.81 Å. Of the host's atoms, these have drawn apart: Ge–Se from 2.57 to 3.12 Å. The sheet bends by 0.4 Å across the cell.", "largest_moments_μB": ["Sb 0.41", "Ge 0.15", "Se 0.14", "Se 0.06"], "Bader_charges_e": ["Sb +0.14"], "one_electron_levels_in_the_gap_eV": {"HSE06": ["0.36: up, filled, 37% on Se, 32% on Sb, 31% on Ge", "0.06: down, filled, 45% on Se, 37% on Ge, 18% on Sb", "1.22: down, empty, 35% on Ge, 34% on Se, 31% on Sb"], "r²SCAN+rVV10 with spin–orbit coupling": ["0.10: filled", "0.33: filled", "0.91: empty"]}, "nearest_atoms": ["Sb 0.00 0.00 3.00", "Se 0.18 1.66 1.05", "Ge 1.96 -1.73 1.96", "Ge -1.61 -1.86 1.62", "Se 0.20 -3.59 1.60"], "next_states_found": [{"higher_by_eV": {"HSE06": 0.13}, "net_spin_μB": 1, "structure": "One Ge lies 1.18 Å outwards and 1.00 Å sideways from a site of Ge, with 2 Se at 2.55 Å and 1 Sb at 2.75 Å. From it, that site's other neighbours are 1 Se at 3.95 Å. One Sb lies 2.18 Å beyond the sheet's outer plane of atoms, bridging two atoms, with 2 Ge at 2.63 and 2.75 Å. The sheet bends by 0.2 Å across the cell."}, {"higher_by_eV": {"HSE06": 0.18}, "net_spin_μB": 1, "structure": "One Ge lies 1.05 Å inwards and 0.42 Å sideways from a site of Ge, with 2 Se at 2.44 and 2.46 Å, 1 Ge at 2.62 Å and 1 Sb at 2.64 Å. From it, that site's other neighbours are 1 Se at 3.18 Å. One Sb lies 1.04 Å beyond the sheet's outer plane of atoms, in a hollow, with 1 Se at 2.62 Å and 2 Ge at 2.64 and 2.81 Å. Of the host's atoms, these have drawn apart: Ge–Se from 2.57 to 3.07 Å. The sheet bends by 0.5 Å across the cell."}]}, {"charge": -1, "method": "HSE06", "net_spin_μB": 0, "structure": "One Ge lies 1.10 Å inwards and 0.47 Å sideways from a site of Ge, with 2 Se at 2.47 and 2.49 Å, 1 Ge at 2.60 Å and 1 Sb at 2.67 Å. From it, that site's other neighbours are 1 Se at 3.09 Å. One Sb lies 1.01 Å beyond the sheet's outer plane of atoms, in a hollow, with 1 Se at 2.63 Å and 2 Ge at 2.67 and 2.79 Å. Of the host's atoms, these have drawn apart: Ge–Se from 2.57 to 3.08 Å and Ge–Se from 2.57 to 3.12 Å. The sheet bends by 0.4 Å across the cell.", "Bader_charges_e": ["Ge +0.43", "Sb +0.16"], "one_electron_levels_in_the_gap_eV": {"HSE06": ["0.03: filled, 43% on Se, 36% on Ge, 21% on Sb"], "r²SCAN+rVV10 with spin–orbit coupling": ["0.10 (×2): filled", "0.18 (×2): filled"]}, "charge_correction_eV": 0.53, "nearest_atoms": ["Ge -0.44 -0.70 0.06", "Sb 0.44 0.70 2.15", "Se -2.59 -1.73 0.79", "Se -0.84 0.81 -1.85", "Ge 1.16 -2.51 -0.89", "Se 1.04 2.81 0.71", "Ge 2.92 -0.46 1.61", "Se 1.49 -2.57 1.60", "Ge -2.58 -2.73 -1.54", "Se 2.91 0.19 -0.93", "Se -2.67 2.78 0.85", "Ge 1.36 2.05 -1.72", "Se -0.68 -4.33 -1.10", "Ge -4.50 -0.02 0.91"], "next_states_found": [{"higher_by_eV": {"HSE06": 0.15}, "net_spin_μB": 0, "structure": "One Sb lies 1.44 Å beyond the sheet's outer plane of atoms, in a hollow, with 1 Se at 2.57 Å and 2 Ge at 2.77 Å. Of the host's atoms, these have drawn apart: Ge–Se from 2.57 to 3.17 Å (×2). The sheet bends by 0.5 Å across the cell."}]}, {"charge": -2, "method": "HSE06", "net_spin_μB": 1, "structure": "One Sb lies 1.39 Å beyond the sheet's outer plane of atoms, bridging two atoms, with 2 Ge at 2.60 and 2.77 Å. Of the host's atoms, these have drawn together: Ge–Ge from 3.94 to 2.56 Å, Ge–Se from 3.45 to 2.64 Å and Ge–Se from 3.45 to 2.76 Å. Of the host's atoms, these have drawn apart: Ge–Se from 2.57 to 3.14 Å, Ge–Se from 2.57 to 3.22 Å and Ge–Se from 2.57 to 3.33 Å. The sheet bends by 0.4 Å across the cell.", "largest_moments_μB": ["Sb 0.64", "Se 0.08", "Ge 0.06"], "Bader_charges_e": ["Sb -0.09"], "one_electron_levels_in_the_gap_eV": {"HSE06": ["0.54: up, filled, 47% on Sb, 30% on Se, 23% on Ge", "1.69: down, empty, 40% on Ge, 33% on Sb, 27% on Se"], "r²SCAN+rVV10 with spin–orbit coupling": ["0.20: filled", "0.60: filled", "1.39: empty"]}, "charge_correction_eV": 2.24, "nearest_atoms": ["Sb 0.00 0.00 2.79", "Ge -0.66 -1.12 0.53", "Ge 2.56 -0.87 2.19", "Se 1.04 2.58 1.29", "Se 1.38 -3.13 1.84"], "next_states_found": [{"higher_by_eV": {"HSE06": 0.58}, "net_spin_μB": 1, "structure": "One Ge lies 1.19 Å outwards and 0.83 Å sideways from a site of Ge, with 2 Se at 2.51 and 2.83 Å and 1 Sb at 2.70 Å. From it, that site's other neighbours are 2 Se at 3.69 and 4.11 Å. One Sb lies 2.91 Å beyond the sheet's outer plane of atoms, bridging two atoms, with 2 Ge at 2.70 and 2.76 Å. Of the host's atoms, these have drawn apart: Ge–Se from 2.52 to 3.32 Å. The sheet bends by 0.3 Å across the cell."}]}], "lowest_neutral_shapes_of_the_search": [{"method": "r²SCAN+rVV10, roughly, in the small cell", "above_the_lowest_eV": 0.0, "net_spin_μB": 1, "structure": "One Ge lies 1.06 Å outwards and 0.96 Å sideways from a site of Ge, with 2 Se at 2.53 Å and 1 Sb at 2.76 Å. From it, that site's other neighbours are 1 Se at 3.76 Å. One Sb lies 2.15 Å beyond the sheet's outer plane of atoms, bridging two atoms, with 2 Ge at 2.63 and 2.76 Å."}, {"method": "r²SCAN+rVV10, roughly, in the small cell", "above_the_lowest_eV": 0.01, "net_spin_μB": 1, "structure": "One Sb lies 1.45 Å beyond the sheet's outer plane of atoms, with 1 Se at 2.57 Å and 2 Ge at 2.81 Å. Of the host's atoms, these have drawn apart: Ge–Se from 2.56 to 3.03 Å. The sheet bends by 0.2 Å across the cell."}, {"method": "r²SCAN+rVV10, roughly, in the small cell", "above_the_lowest_eV": 0.05, "net_spin_μB": 1, "structure": "One Ge lies 1.04 Å inwards and 0.50 Å sideways from a site of Ge, with 2 Se at 2.47 Å, 1 Ge at 2.59 Å and 1 Sb at 2.68 Å. From it, that site's other neighbours are 1 Se at 3.03 Å. One Sb lies 1.06 Å beyond the sheet's outer plane of atoms, with 1 Se at 2.60 Å and 2 Ge at 2.68 and 2.91 Å. Of the host's atoms, these have drawn together: Ge–Se from 3.46 to 2.71 Å and Ge–Se from 3.46 to 2.75 Å. The sheet bends by 0.2 Å across the cell."}, {"method": "r²SCAN+rVV10, roughly, in the small cell", "above_the_lowest_eV": 0.13, "net_spin_μB": 1, "structure": "One Sb lies 1.73 Å beyond the sheet's outer plane of atoms, bridging two atoms, with 2 Ge at 2.54 and 2.92 Å and 1 Se at 3.10 Å. Of the host's atoms, these have drawn apart: Ge–Se from 2.56 to 3.12 Å. The sheet bends by 0.2 Å across the cell."}], "run_times": ["r²SCAN+rVV10 single point in our DFT code (48 atoms): 20 s on 4 vCPUs (AMD EPYC).", "r²SCAN+rVV10 rough relaxations of the search, up to eight in turn, in our DFT code, 22 runs (49 atoms): 74 to 7,612 s each on 4 vCPUs (AMD EPYC 9755).", "relaxations with a learned potential, and not DFT (49 atoms): 6 s on one shared H100.", "r²SCAN+rVV10 single point in our DFT code, 7 runs (100 to 101 atoms): 39 to 207 s each on 16 vCPUs (AMD EPYC, AMD EPYC 9755, Intel Xeon 6975P-C).", "r²SCAN+rVV10 relaxation in our DFT code, 13 runs (101 atoms): 119 to 824 s each on 16 vCPUs (AMD EPYC 9755, Intel Xeon 6975P-C).", "HSE06 single point in our DFT code (100 atoms): 10 s on one H200.", "HSE06 relaxation in our DFT code, 19 runs (101 atoms): 15 to 37 s each on one H100.", "HSE06 search for a lower electronic state in our DFT code, 5 runs (101 atoms): 31 to 47 s each on one H100.", "r²SCAN+rVV10 search for a lower electronic state in our DFT code, 6 runs (101 atoms): 223 to 392 s each on 16 vCPUs (AMD EPYC 9755, Intel Xeon 6975P-C).", "screened hybrid single point in our DFT code (100 atoms): 30 s on one H200.", "screened hybrid single point with a search for a lower electronic state in our DFT code, 5 runs (101 atoms): 44 to 113 s each on one H100.", "rev-vdW-DF2 single point in our DFT code (100 atoms): 35 s on 16 vCPUs (AMD EPYC).", "rev-vdW-DF2 relaxation with a search for a lower electronic state in our DFT code, 5 runs (101 atoms): 121 to 423 s each on 16 vCPUs (AMD EPYC 9755, Intel Xeon 6975P-C).", "r²SCAN+rVV10 spin–orbit single point in our DFT code (100 atoms): 13 s on one H200.", "r²SCAN+rVV10 spin–orbit single point with a search for a lower electronic state in our DFT code, 5 runs (101 atoms): 13 to 32 s each on one H100."]}